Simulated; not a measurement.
{"formula": "CaPb2SnCl8", "space_group": "P2/m", "property": "refractive index and optical absorption", "method": {"name": "r²SCAN+rVV10 by independent particles, moved to HSE06's gap, without excitons, local fields, phonons or spin–orbit coupling", "program": "dft", "known_error": "In our tests on 54 crystals with direct gaps over 1.2 eV, it missed the refractive index measured below the gap by 3% on average, while Abbe numbers were about a quarter too high, and absorption near the edge was often only half the measured."}, "notes": ["If p, d or f levels of Pb form a band edge, spin–orbit coupling mixes them, which can brighten a weak or forbidden transition, though not one that parity forbids, and can shrink the spread between polarisations.", "The onsets share the error of HSE06's gap. In our tests on ten halides of Tl or Pb, HSE06 without spin–orbit coupling missed the measured gap by 0.3 eV on average, either way.", "In our tests on five halides of Tl or Pb, HSE06's gap with the coupling was 0.4 to 1.0 eV narrower than the measured one.", "Coordinates of k are in the reciprocal axes of the conventional cell.", "The remaining notes are on the crystal's structure and ground state.", "Without spin–orbit coupling, the gap in r²SCAN+rVV10 of a halide of Tl or Pb is typically about 10% too narrow.", "With spin–orbit coupling a gap in r²SCAN+rVV10 is usually too narrow, so it needn't be nearer the real one than the gap without."], "caution": "Some of these results are doubtful; see the notes after them.", "values": {"refractive_index_at_long_wavelengths": 1.98, "electronic_permittivity": 3.91, "refractive_index_at_589_nm": 2.05, "refractive_index_at_589_nm_by_polarisation": {"at 24° from c": 2.03, "at 24° from a": 2.05, "along b": 2.07}, "birefringence_at_long_wavelengths": 0.045, "birefringence_at_589_nm": 0.043, "abbe_number": 18, "onset_of_direct_absorption_at_1_per_μm_eV": 4.05, "onset_above_band_gap_eV": 0.33, "onset_of_direct_absorption_at_10_per_μm_eV": 4.18, "direct_absorption_at_589_nm_per_μm": 0, "efficiency_of_an_ideal_solar_cell_0.5_μm_thick_by_direct_absorption_percent": 0.0}, "structure": {"cell": {"a": 6.422, "b": 8.576, "c": 6.568, "beta": 90.06}, "sites": [["Ca", "1a", 0, 0, 0], ["Pb", "2l", 0.5, 0.2466, 0.5], ["Sn", "1b", 0, 0.5, 0], ["Cl", "2m", 0.2405, 0, 0.6568], ["Cl", "2n", 0.2469, 0.5, 0.6468], ["Cl", "4o", 0.2397, 0.2421, 0.1411]], "relaxed_in": "r²SCAN+rVV10", "starting_structure": "a calculated one from the Alexandria database"}, "ground_state": {"method": "r²SCAN+rVV10", "program": "dft", "energy_above_hull_meV_per_atom": 61, "magnetic_order": "none"}, "notes_on_the_results": {"notes": ["Every transition is moved up by 0.53 eV, which makes the least direct gap 4.05 eV, as in HSE06. The band gap in HSE06 is 3.72 eV, and without phonons nothing is absorbed between the two.", "The transition across r²SCAN+rVV10's least direct gap, at a point near k = (0.15, 0, −0.06), is weak: its Kane energy 2|p|²/m is 0.58 eV, as a mean over polarisations. The first transition at that point whose mean Kane energy is 1 eV or more lies 0.33 eV higher.", "Some polarisation reaches 1 per μm at 4.05 eV, and at 4.16 eV all of them do, a spread of 0.12 eV. The first polarisation lies at 44° from c and the last at 40° from a, 86° apart.", "Up to 11 eV, the mean ε₂, smoothed by 0.1 eV, has peaks of 2.7 at 4.4 eV, 3.2 at 5.0 eV and 8.2 at 6.5 eV.", "Spin–orbit coupling, which is left out, narrows the least direct gap by 0.57 eV, and may move the onsets by as much. A solar cell's efficiency could be far from this one."]}, "run_times": {"this_property": ["HSE06 single point with band energies (12 atoms, 16 k-points, bands at 9 k-points): 21 s on 16 vCPUs (Intel Xeon).", "r²SCAN+rVV10 single point with independent-particle optics (12 atoms, 54 k-points, 123 bands, k·p interpolation between the k-points): 2.2 min on 4 vCPUs (Intel Xeon).", "r²SCAN+rVV10 single point with independent-particle optics (12 atoms, 54 k-points, 1 k-point for the optics, 36 empty bands): 53 s on 4 vCPUs (Intel Xeon).", "Together these used 18 vCPU-minutes."]}}